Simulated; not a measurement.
{"formula": "CsLiCoI4", "space_group": "P2_1/m", "property": "orbital make-up of the electronic states", "method": {"name": "r²SCAN+U+rVV10 (U = 2.3 eV on Co), with Löwdin's projections of the states", "program": "our DFT code", "known_error": "In our tests on eleven compounds of Cr to Ni, VASP's U, which acts on other orbitals than our DFT code's, gave the d states 1 to 9 points more of the valence edge, in one made the lowest empty state another band's, and moved the d states' centre up by up to 0.4 eV and the anion's p down by up to 0.6 in the five where those were compared, while another choice of orbitals often changes a share by 10 to 60% of itself."}, "notes": ["Our DFT code projects the states on free atoms' orbitals, made orthogonal by Löwdin's method, and our own script averages over energy, so counts and shares are approximate.", "A shell's centre is the mean energy of the middle 80% of its filled states, over all its element's atoms, and its marks are the means around their 10% and 90% points. Its count includes its share of the bonds, so a formally empty shell has one too.", "Energies are from the valence-band top, and states are counted down to −12 eV, or −17 for Cs 5p and I 5p. A shell may have gaps between its marks, so its centre is a mean and needn't be a level. Weight in a distant band can pull a mark far out, and the centre too.", "The U lowers the filled states of the shell that it acts on and raises the empty ones, so these figures depend on its size.", "The shares of the highest filled and the lowest empty state are means over any states that are degenerate with them. Those within 0.3 eV can differ, since a flatter band nearby can outweigh that state.", "The rest of the states lies in shells that aren't named, such as most elements' outer s, or in no orbital, as between the atoms. Most metals' empty p shells aren't projected on, so their neighbours' counts and shares take in part of that weight.", "The empty d shell of Cs isn't projected on, so the other atoms' shares take in part of that weight.", "These states are calculated without spin–orbit coupling, which would split Cs 5p and I 5p.", "The remaining notes are on the crystal's structure and ground state.", "In our tests on five chlorides and bromides, the gap in r²SCAN with a U was up to 1.5 eV too narrow.", "r²SCAN+U+rVV10 can choose the wrong magnetic order, or give one to a crystal that really has none."], "caution": "The crystal's structure or ground state is in some doubt; see the notes after the results.", "values": {"filled_shells": {"Cs 5p": {"electrons_per_atom": 6.0, "centre_eV": -7.96, "lower_mark_eV": -8.0, "upper_mark_eV": -7.9}, "Co 3d": {"electrons_per_atom": 7.3, "centre_eV": -4.07, "lower_mark_eV": -5.4, "upper_mark_eV": -1.6}, "I 5p": {"electrons_per_atom": 5.6, "centre_eV": -1.77, "lower_mark_eV": -3.4, "upper_mark_eV": -0.8}}, "shares_within_0.3_eV_of_the_valence_band_top_percent": {"I 5p": 94, "Co 3d": 5, "the rest": 1}, "shares_within_0.3_eV_of_the_conduction_band_bottom_percent": {"Co 3d": 81, "I 5p": 12, "the rest": 6}, "shares_of_the_highest_filled_state_percent": {"I 5p": 94, "Co 3d": 6, "the rest": 1}, "shares_of_the_lowest_empty_state_percent": {"Co 3d": 79, "I 5p": 12, "the rest": 8}}, "structure": {"cell": {"a": 6.572, "b": 8.099, "c": 10.621, "beta": 109.05}, "sites": [["Cs", "2e", 0.1889, 0.25, 0.394], ["Li", "2e", 0.3862, 0.25, 0.9972], ["Co", "2e", 0.6686, 0.25, 0.797], ["I", "2e", 0.7918, 0.25, 0.5893], ["I", "2e", 0.9824, 0.25, 1.0191], ["I", "4f", 0.4119, 0.0001, 0.7912]], "relaxed_in": "r²SCAN+U+rVV10 (U = 2.3 eV on Co)", "starting_structure": "a calculated one from the Alexandria database"}, "ground_state": {"method": "r²SCAN+U+rVV10", "program": "our DFT code", "energy_above_hull_meV_per_atom": 23, "magnetic_order": "antiferromagnetic"}, "notes_on_the_results": {"notes": ["The highest energy at which Cs 5p holds most of the states is −7.87 eV, and the next band begins 2.45 eV above that.", "The remaining notes are on the crystal's structure and ground state.", "The electrons with a U may settle in several states, and this is the lowest that a search found in this cell."]}, "run_times": {"this_property": ["Our DFT code, r²SCAN+U+rVV10 single point with density of states (28 atoms, 3×3×3 k-mesh, 6×6×6 k-mesh for the density of states, spin-polarised): 3.1 min on 16 vCPUs (AMD EPYC)."]}}